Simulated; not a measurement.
{"formula": "Sr2ZnP", "space_group": "Amm2", "property": "plasma frequency and Fermi velocity", "method": {"name": "r²SCAN+rVV10", "program": "The DFT code and BoltzTraP2 26.3.1", "known_error": "In our tests on 28 metals, its plasma frequencies missed the measured ones by 13% in the median and were mostly too high, most of all in the magnets Fe and FeSn, at 1.7 and 2.6 times the measured."}, "notes": ["BoltzTraP2 interpolated the bands from 808 irreducible k-points. The sums over the Fermi surface are at 300 K, without spin–orbit coupling. The plasma frequency is Drude's, unscreened. All electrons are taken to have one mean free path λ, which isn't calculated. Correlations that make electrons heavier are left out."], "caution": "Some of these results are doubtful; see the notes after them.", "structure": {"cell": {"a": 4.265, "b": 4.478, "c": 11.46}, "sites": [["Sr", "2a", 0, 0, 0], ["Sr", "2b", 0.5, 0, 0.2772], ["Zn", "2a", 0, 0, 0.7046], ["P", "2b", 0.5, 0, 0.5658]], "relaxed_in": "r²SCAN+rVV10", "starting_structure": "a calculated one from the Alexandria database"}, "values": {"plasma_frequency_eV": 2.3, "rms_fermi_velocity_1e5_m_per_s": 4.14, "resistivity_times_mean_free_path_1e-16_ohm_m2": 40.5, "lowest_plasma_frequency_eV": 0.9, "highest_plasma_frequency_eV": 3.78, "resistivity_times_mean_free_path_along_best_axis_1e-16_ohm_m2": 16.0, "resistivity_times_mean_free_path_along_worst_axis_1e-16_ohm_m2": 174}, "ground_state": {"method": "r²SCAN+rVV10", "program": "dft", "energy_above_hull_meV_per_atom": 115, "magnetic_order": "none"}, "notes_on_the_results": {"notes": ["The plasma frequency is 3.78 eV along b, 0.92 along a and 0.90 along c, with a root mean square of 2.30. On their own k-mesh, these sums have 0.32 states per eV and atom at the Fermi level.", "The resistivity times λ is 16.0 × 10⁻¹⁶ Ω m² along b, 168 along c and 174 along a, with a harmonic mean of 40.5.", "Its free electrons move almost only along one direction. Such a metal often opens a gap by a Peierls distortion, which needs a larger cell or less symmetry than the relaxation allows."]}, "run_times": {"this_property": ["r²SCAN+rVV10 single point with band energies, 2 runs (4 atoms, 400 k-points): 14 s (bands at 132 k-points) and 17 s (bands at 288 k-points) on 4 vCPUs (AMD EPYC).", "r²SCAN+rVV10 single point with band energies, 3 runs (4 atoms, 400 k-points): from 5 s (bands at 320 k-points) to 12 s (bands at 808 k-points) on 16 vCPUs (AMD EPYC), summing to 23 s.", "BoltzTraP2, band interpolation and Boltzmann transport, 3 runs (4 atoms): from 3 s (2 bands, 132 irreducible k-points) to 5 s (3 bands, 808 irreducible k-points) on 4 vCPUs (AMD EPYC), summing to 11 s.", "Together these used 8.9 vCPU-minutes."]}}